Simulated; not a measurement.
{"material": "amorphous SiO₂/largely crystalline HfO₂ with an oxide layer of 50% Cs and 50% Sc", "family": "dipole layers between amorphous silica and largely crystalline hafnia", "design": {"dopant": "Cs", "codopant": "Sc", "share": 50}, "added_cations_1e14_per_cm2": {"Cs": 3.63, "Sc": 3.63}, "method": "Learned potentials made this structure. NEP89 quenched the two films, and PET-MAD relaxed them, and then, with every mass set to 25 u, melted the middle of the stack at 5000 K, held it at 3200 K for 4.5 ps, cooled it to 1400 K in 9 ps and then to 100 K, and relaxed it. r²SCAN at 500 eV (PAW, Γ point, dipole correction) then relaxed it for up to 12 steps, towards 0.12 eV/Å. Atoms tagged 0 stayed where the potentials put them, and those tagged 2 moved as one body. The undoped stacks' and crystalline oxides' values were calculated beforehand in the DFT code, with the same PAW files. A threshold shift is the vacuum step of a blank, which is the same stack with a layer of HfO₂, less this stack's.", "check_against_measurements": "This method missed its check: for six elements, differences between mean shifts were 0.32 V off, where 0.25 was allowed and predicting no change gives 0.44. That supports a large change's direction, and not its size. The other quantities are unchecked. No measured shift was compared for Cs. Measured with Sc alone, in other stacks: −0.05 V for a whole film of its oxide, with fixed charge taken out (Adachi et al., ECS Transactions 11(4), 157, 2007).", "limits": "There is no silicon channel, gate metal or fixed charge, and the layer was put at the interface by hand. The potentials have no explicit long-range electrostatics. PET-MAD's energies favour large dipoles more than r²SCAN's do, so it probably exaggerates differences between layers. The slab's free faces can set its gap. The melt's height is fixed by an assumed volume for each oxide, which the added thickness mostly repeats.", "note": "This is one small glass. Its step scatters from glass to glass by 0.6 to 1.2 V, depending on the layer, so only the mean of many is a prediction. A state's shares are as the DFT code divides it among the atoms, and another division would give other shares.", "zero_of_the_shifts": "The blank only adds HfO₂ to HfO₂, which should shift nothing, yet its vacuum step lies 0.26 ± 0.05 V from that of the stack with no layer, for an unknown cause. So the zero of these shifts is unsure by about that much, and those from the blank were mostly more negative than the measured ones.", "threshold_shift_of_all_cells_V": {"mean": -1.004, "standard_error": 0.094, "cells": 127, "mean_from_the_stack_with_no_layer": -0.738}, "r2SCAN": {"vacuum_step_hafnia_less_silica_eV": 0.792, "slab_gap_eV": 3.384, "highest_filled_state_shares": {"Si": 0.0, "O": 0.95, "Hf": 0.05, "Sc": 0.0, "Cs": 0.0}, "lowest_empty_state_shares": {"Si": 0.32, "O": 0.65, "Hf": 0.01, "Sc": 0.01, "Cs": 0.02}, "threshold_shift_V": -2.576, "largest_force_left_eV_per_angstrom": 0.095, "dopants": {"Cs": {"effective_coordination_number": 7.07, "oxygen_bond_angstrom": 3.136, "share_of_its_oxygens_on_Si": 0.55, "share_of_its_oxygens_on_Hf": 0.52}, "Sc": {"effective_coordination_number": 4.75, "oxygen_bond_angstrom": 2.065, "share_of_its_oxygens_on_Si": 0.16, "share_of_its_oxygens_on_Hf": 0.95}}, "Si_O_Si_bridges": 45, "oxygens_on_one_Si": 6, "O_O_bonds": 0}, "structure_from_the_learned_potentials": {"cell_angstrom": [10.5, 10.5, 30.0], "elements": "Si Si Si O O Si O Si O O O O O Si O Si O Si O O O Si O O Si O O O O O Si Si Si O Si Si O Si O O O O Si O Si O O O O O Si Si O O O Si Si O O O Si O O Si O O O O O O O O O O Hf O Hf Hf Hf O O Hf O O O O O O Hf Hf O Hf Hf O O Hf Hf O O Hf Hf Hf O O O Hf O Hf O Hf Hf O O O O O Hf O O Hf O O O O O O O O O O Hf O O O O O Hf O O Hf O O O Hf Sc O Sc O Cs O Cs O Cs O O Sc O O Sc Cs", "tags": "0111111110000101010111011111001000110011111001111100000000010000100101112111222211211221122121221212212121112212111211221111212112112221212222211111111111111111", "positions_angstrom": [[6.223, 4.49, 6.775], [6.243, 4.338, 9.884], [8.441, 2.47, 10.767], [4.772, 4.364, 10.573], [7.982, 9.859, 13.283], [1.248, 5.523, 11.163], [1.04, 4.851, 9.668], [0.463, 9.729, 13.398], [8.588, 7.319, 13.601], [4.187, 0.811, 6.124], [7.568, 8.087, 6.226], [6.368, 3.982, 8.303], [7.666, 4.291, 6.027], [4.901, 7.347, 12.539], [9.73, 7.758, 7.707], [5.616, 0.685, 11.849], [4.166, 2.169, 8.318], [8.485, 0.919, 13.521], [9.373, 4.705, 7.961], [8.854, 1.811, 12.17], [4.513, 3.315, 13.117], [3.211, 9.533, 12.585], [4.89, 8.663, 6.579], [4.582, 10.324, 12.748], [7.653, 8.32, 12.827], [6.934, 5.776, 10.111], [7.661, 7.976, 11.21], [6.733, 10.365, 10.978], [3.679, 10.112, 8.418], [10.27, 10.38, 7.434], [7.439, 0.094, 9.517], [9.988, 9.17, 8.448], [6.169, 7.696, 7.035], [6.127, 0.39, 8.6], [6.564, 7.336, 10.187], [4.171, 4.499, 12.098], [9.416, 6.224, 5.677], [9.2, 7.764, 6.172], [9.662, 3.386, 10.291], [0.045, 5.296, 12.167], [3.508, 8.018, 13.079], [0.274, 9.265, 11.8], [1.329, 8.678, 10.648], [8.571, 9.499, 9.125], [10.389, 3.931, 8.974], [5.121, 7.569, 10.941], [8.351, 1.41, 9.566], [7.058, 3.274, 10.789], [1.536, 7.104, 10.849], [7.986, 1.74, 14.847], [9.216, 4.729, 6.331], [3.746, 9.859, 6.798], [6.428, 7.874, 8.658], [5.076, 3.48, 6.169], [2.205, 9.547, 6.257], [0.645, 10.102, 6.101], [0.906, 2.618, 6.432], [0.977, 9.071, 9.068], [0.717, 1.18, 5.629], [2.581, 4.809, 11.836], [3.995, 2.358, 6.698], [5.842, 6.102, 6.736], [2.51, 2.918, 6.306], [4.596, 0.791, 9.08], [4.586, 1.189, 10.65], [0.59, 2.769, 8.052], [10.373, 3.712, 5.755], [2.701, 9.48, 11.039], [10.183, 8.895, 5.406], [6.108, 8.039, 13.348], [6.43, 1.538, 12.918], [4.772, 5.801, 12.882], [9.767, 4.583, 22.772], [4.757, 7.916, 19.806], [9.116, 5.188, 16.993], [9.915, 5.893, 18.751], [1.018, 0.448, 23.065], [6.267, 8.356, 24.162], [2.763, 3.11, 24.164], [6.267, 9.83, 22.772], [7.63, 3.881, 16.689], [0.958, 10.056, 19.196], [6.266, 1.858, 22.579], [2.456, 6.064, 18.626], [4.474, 5.706, 20.965], [4.515, 1.813, 24.537], [1.017, 1.818, 24.537], [7.604, 7.989, 19.614], [5.875, 3.581, 17.88], [9.766, 3.112, 24.164], [2.768, 9.833, 22.778], [9.58, 6.994, 20.37], [6.264, 3.109, 24.163], [4.904, 2.924, 19.629], [1.017, 7.066, 24.537], [9.77, 8.361, 24.166], [4.284, 9.855, 19.56], [2.767, 1.86, 22.578], [8.832, 7.232, 16.699], [4.516, 0.446, 23.063], [4.514, 5.695, 23.057], [6.283, 3.068, 14.354], [6.27, 7.107, 22.575], [6.028, 10.078, 18.692], [8.012, 1.814, 24.535], [9.738, 8.865, 16.253], [2.389, 8.811, 19.889], [2.92, 2.276, 20.079], [8.018, 7.063, 24.53], [1.016, 5.7, 23.061], [8.007, 9.916, 19.129], [1.013, 4.26, 24.59], [8.469, 10.188, 17.042], [0.797, 9.36, 17.28], [10.106, 3.5, 17.681], [4.515, 4.254, 24.585], [9.839, 2.17, 20.541], [0.973, 6.125, 20.87], [9.773, 1.862, 22.58], [2.767, 8.359, 24.164], [10.082, 5.147, 15.295], [5.151, 3.227, 16.042], [8.028, 5.877, 20.988], [4.52, 0.667, 20.953], [8.015, 4.256, 24.586], [7.978, 0.502, 20.848], [9.769, 9.833, 22.777], [0.987, 0.697, 20.899], [0.272, 8.607, 14.504], [6.266, 4.58, 22.772], [2.899, 6.881, 20.314], [2.559, 3.326, 18.498], [4.518, 7.061, 24.53], [2.765, 7.11, 22.577], [9.777, 7.112, 22.578], [1.016, 3.276, 20.511], [8.015, 5.695, 23.059], [2.829, 0.642, 18.809], [2.763, 4.582, 22.775], [8.016, 0.445, 23.064], [4.519, 9.503, 24.589], [8.015, 9.505, 24.589], [1.019, 9.508, 24.594], [6.236, 6.533, 20.239], [1.096, 4.617, 18.996], [8.173, 3.166, 20.577], [8.683, 2.034, 17.209], [6.206, 5.436, 18.562], [2.26, 6.322, 15.521], [10.107, 0.534, 13.861], [2.303, 1.912, 16.056], [7.105, 2.034, 18.385], [1.659, 1.975, 11.229], [2.049, 10.229, 13.462], [7.406, 4.47, 13.743], [6.565, 2.066, 20.524], [9.907, 8.898, 19.75], [9.764, 0.983, 18.846], [9.147, 5.447, 13.598], [5.992, 7.824, 16.563]]}, "structure_after_r2SCAN": {"cell_angstrom": [10.5, 10.5, 30.0], "elements": "Si Si Si O O Si O Si O O O O O Si O Si O Si O O O Si O O Si O O O O O Si Si Si O Si Si O Si O O O O Si O Si O O O O O Si Si O O O Si Si O O O Si O O Si O O O O O O O O O O Hf O Hf Hf Hf O O Hf O O O O O O Hf Hf O Hf Hf O O Hf Hf O O Hf Hf Hf O O O Hf O Hf O Hf Hf O O O O O Hf O O Hf O O O O O O O O O O Hf O O O O O Hf O O Hf O O O Hf Sc O Sc O Cs O Cs O Cs O O Sc O O Sc Cs", "tags": "0111111110000101010111011111001000110011111001111100000000010000100101112111222211211221122121221212212121112212111211221111212112112221212222211111111111111111", "positions_angstrom": [[6.223, 4.49, 6.775], [6.267, 4.308, 9.882], [8.457, 2.431, 10.743], [4.79, 4.363, 10.521], [8.057, 9.734, 13.105], [1.3, 5.52, 11.094], [1.068, 4.835, 9.611], [0.546, 9.538, 13.272], [8.575, 7.251, 13.671], [4.187, 0.811, 6.124], [7.568, 8.087, 6.226], [6.368, 3.982, 8.303], [7.666, 4.291, 6.027], [4.926, 7.223, 12.488], [9.73, 7.758, 7.707], [5.623, 0.62, 11.822], [4.166, 2.169, 8.318], [8.614, 0.736, 13.392], [9.373, 4.705, 7.961], [8.934, 1.717, 12.1], [4.48, 3.165, 12.984], [3.283, 9.427, 12.529], [4.89, 8.663, 6.579], [4.636, 10.23, 12.735], [7.674, 8.208, 12.774], [7.009, 5.724, 10.052], [7.728, 7.854, 11.175], [6.707, 10.263, 10.933], [3.679, 10.112, 8.418], [10.27, 10.38, 7.434], [7.428, 0.074, 9.509], [9.988, 9.17, 8.448], [6.169, 7.696, 7.035], [6.127, 0.39, 8.6], [6.6, 7.268, 10.156], [4.18, 4.405, 12.054], [9.416, 6.224, 5.677], [9.2, 7.764, 6.172], [9.668, 3.369, 10.282], [0.044, 5.362, 12.042], [3.547, 7.907, 13.009], [0.33, 9.236, 11.655], [1.418, 8.639, 10.581], [8.571, 9.499, 9.125], [10.389, 3.931, 8.974], [5.152, 7.448, 10.894], [8.336, 1.394, 9.532], [7.078, 3.238, 10.774], [1.658, 7.07, 10.744], [8.061, 1.454, 14.719], [9.216, 4.729, 6.331], [3.746, 9.859, 6.798], [6.428, 7.874, 8.658], [5.076, 3.48, 6.169], [2.205, 9.547, 6.257], [0.645, 10.102, 6.101], [0.906, 2.618, 6.432], [0.977, 9.071, 9.068], [0.717, 1.18, 5.629], [2.594, 4.772, 11.784], [3.995, 2.358, 6.698], [5.842, 6.102, 6.736], [2.51, 2.918, 6.306], [4.596, 0.791, 9.08], [4.583, 1.157, 10.647], [0.59, 2.769, 8.052], [10.373, 3.712, 5.755], [2.801, 9.412, 10.973], [10.183, 8.895, 5.406], [6.138, 7.935, 13.269], [6.487, 1.472, 12.825], [4.805, 5.686, 12.864], [9.663, 3.718, 22.286], [4.657, 7.172, 19.415], [8.998, 4.467, 16.597], [9.841, 5.17, 18.28], [0.914, -0.417, 22.579], [6.163, 7.491, 23.676], [2.659, 2.245, 23.678], [6.163, 8.965, 22.287], [7.365, 3.338, 16.25], [0.847, 9.237, 18.65], [6.162, 0.993, 22.093], [2.398, 5.26, 18.182], [4.368, 4.912, 20.497], [4.411, 0.948, 24.051], [0.913, 0.953, 24.051], [7.532, 7.188, 19.179], [5.623, 2.907, 17.602], [9.662, 2.247, 23.678], [2.664, 8.968, 22.292], [9.472, 6.221, 19.93], [6.16, 2.243, 23.678], [4.739, 2.125, 19.296], [0.913, 6.201, 24.052], [9.666, 7.496, 23.68], [4.165, 9.076, 19.016], [2.663, 0.995, 22.093], [8.597, 6.464, 16.267], [4.412, -0.419, 22.578], [4.41, 4.83, 22.572], [6.369, 2.881, 14.352], [6.166, 6.241, 22.089], [5.953, 9.285, 18.225], [7.908, 0.948, 24.049], [9.47, 8.096, 15.707], [2.285, 7.996, 19.299], [2.717, 1.403, 19.7], [7.914, 6.198, 24.045], [0.912, 4.834, 22.575], [7.929, 9.087, 18.665], [0.909, 3.395, 24.105], [8.294, 9.426, 16.543], [0.525, 8.405, 16.837], [9.926, 2.743, 17.246], [4.411, 3.389, 24.099], [9.709, 1.326, 20.082], [0.883, 5.298, 20.383], [9.669, 0.997, 22.095], [2.663, 7.494, 23.678], [10.1, 4.585, 14.958], [4.899, 2.822, 15.751], [7.94, 5.06, 20.509], [4.368, -0.196, 20.464], [7.911, 3.391, 24.101], [7.878, -0.32, 20.358], [9.665, 8.968, 22.291], [0.928, -0.111, 20.378], [0.372, 8.265, 14.16], [6.162, 3.715, 22.286], [2.813, 6.108, 19.862], [2.434, 2.553, 18.168], [4.414, 6.196, 24.045], [2.661, 6.245, 22.091], [9.673, 6.247, 22.092], [0.848, 2.465, 20.104], [7.911, 4.83, 22.574], [2.689, -0.143, 18.277], [2.66, 3.717, 22.29], [7.912, -0.42, 22.578], [4.415, 8.638, 24.103], [7.911, 8.64, 24.104], [0.915, 8.643, 24.108], [6.135, 5.801, 19.879], [0.985, 3.867, 18.633], [8.058, 2.331, 20.087], [8.543, 1.286, 16.836], [6.064, 4.719, 18.211], [2.17, 6.006, 15.364], [10.202, 0.341, 13.745], [2.11, 1.7, 15.623], [6.898, 1.358, 17.901], [1.637, 1.95, 11.411], [2.103, 10.092, 13.389], [7.381, 4.355, 13.598], [6.438, 1.236, 20.054], [9.82, 8.13, 19.366], [9.632, 0.171, 18.344], [9.115, 5.286, 13.449], [5.796, 6.938, 16.25]]}, "run_times": ["melt and quench of 2 cells with the learned potential PET-MAD, 64 runs (160 atoms): 2,066 to 4,854 s each on 4 vCPUs (AMD EPYC, Intel Xeon).", "r²SCAN relaxation, 127 runs (160 atoms): 124 to 1,353 s each on 16 vCPUs (AMD EPYC, Intel Xeon).", "HSE06 single point, 4 runs (160 atoms): 469 to 1,361 s each on 16 vCPUs (AMD EPYC, Intel Xeon)."]}